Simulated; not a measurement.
{"formula": "Mg3MoO6", "space_group": "R3", "property": "surface energy and band edges", "of": {"face": "(1 1 -2 6)", "terminations": ["half a plane of O, with Mg2O2 at 1.09 Å beneath it as cut", "O, with half a plane of O at 0.87 Å and MgMoO at 1.09 Å beneath it as cut"]}, "method": {"name": "r²SCAN on a slab", "program": "dft"}, "notes": ["Those differ slightly, which adds to the error of any difference between the runs, and can by itself fail a check.", "The cut isn't flat, but goes round some atoms.", "The cut breaks 16.4 Mg–O (1.99 to 2.22 Å) and 3.3 Mo–O (1.86 to 1.99 Å) bonds per nm², for the two new faces together.", "The slab's two sides differ, so its energy and stress are their means, and any pair of numbers is in the order of the terminations.", "The slab is bare and stoichiometric. A learned potential (PET-OMat) chose its cut.", "The remaining notes are on the crystal's structure and ground state.", "The gap in r²SCAN is typically 20 to 30% too narrow, by our tests."], "caution": "Some of these results are doubtful; see the notes after them.", "structure": {"cell": {"a": 5.125, "c": 13.8}, "sites": [["Mg", "3a", 0, 0, 0], ["Mg", "3a", 0, 0, 0.2163], ["Mg", "3a", 0, 0, 0.505], ["Mo", "3a", 0, 0, 0.7085], ["O", "9b", 0.034, 0.3337, 0.7737], ["O", "9b", 0.0453, 0.6736, 0.2799]], "relaxed_in": "r²SCAN", "starting_structure": "a calculated one from the Alexandria database", "slab": {"atoms": 90, "thickness_A": 15.4, "surface_cell": {"a": 7.5, "b": 8.88, "gamma": 113.3}}}, "values": {"mean_surface_energy_J_per_m2": null, "ionisation_energy_eV": null, "electron_affinity_eV": null}, "ground_state": {"method": "r²SCAN", "program": "dft", "energy_above_hull_meV_per_atom": 44, "magnetic_order": "none"}, "notes_on_the_results": {"notes": ["As cut, the slab has an electric field inside, from a polar cut or from charge that passes between its sides, and it wasn't relaxed. Another termination of this face needn't have one. Such a field tilts a slab's levels, and makes its energy depend on its thickness. So its figures are unreliable, and none is given as a value."], "on_the_method": {"known_error": "None applies, since it gives no value."}}, "run_times": {"this_property": ["The learned potential PET-OMat, first guess at the structure, which DFT may not use (10 atoms): 8 s on 4 vCPUs (Intel Xeon).", "The learned potential PET-OMat, screening and relaxations of candidate slabs, 6 runs (at most 128 atoms): from 2.4 min (1 face) to 12 min (14 faces) on 16 vCPUs, summing to 29 min.", "r²SCAN single point, 2 runs (50 atoms, cell with vacuum): 40 s (16 k-points) and 6.9 min (121 k-points) on 4 vCPUs.", "r²SCAN single point, 13 runs: from 7 s (10 atoms, 96 k-points) to 6.0 min (90 atoms, 9 k-points, cell with vacuum) on 4 vCPUs, summing to 19 min.", "r²SCAN single point, 6 runs: from 4 s (90 atoms, 8 k-points, cell with vacuum) to 9 s (90 atoms, 56 k-points, cell with vacuum) on one H100 GPU, summing to 37 s.", "r²SCAN single point, 2 runs (90 atoms, cell with vacuum): 71 s (9 k-points) and 7.2 min (56 k-points) on 16 vCPUs (Intel Xeon).", "r²SCAN relaxation in a fixed cell, 4 runs (cell with vacuum): from 20 s (40 atoms, 9 k-points, 6 steps) to 86 s (90 atoms, 9 k-points, 7 steps) on 16 vCPUs (AMD EPYC), summing to 2.9 min.", "r²SCAN single point, 5 runs (cell with vacuum): from 12 s (60 atoms, 6 k-points) to 66 s (90 atoms, 16 k-points) on 16 vCPUs (AMD EPYC), summing to 2.5 min.", "r²SCAN single point (40 atoms, 6 k-points, cell with vacuum): 27 s on 4 vCPUs (AMD EPYC).", "r²SCAN single point with band energies, 2 runs (cell with vacuum): 54 s (60 atoms, 12 k-points, bands at 29 k-points) and 1.7 min (90 atoms, 16 k-points, bands at 20 k-points) on 16 vCPUs (AMD EPYC).", "r²SCAN single point with band energies (10 atoms, 98 k-points, bands at 1 k-point): 6 s on 4 vCPUs (AMD EPYC).", "HSE06 single point with band energies (10 atoms, 98 k-points, bands at 4 k-points): 24 s on 16 vCPUs (AMD EPYC).", "HSE06 single point, 2 runs (6 k-points, cell with vacuum): 51 s (40 atoms) and 1.7 min (60 atoms) on 16 vCPUs (AMD EPYC).", "r²SCAN single point with band energies (10 atoms, 4×4×4 k-mesh, bands at 1 k-point): 6 s on 4 vCPUs (Intel Xeon 6975P-C).", "Together these used 15 vCPU-hours and 37 s of an H100.", "These runs were for 6 cuts of its faces together."]}}